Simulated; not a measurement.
{"formula": "Mg4Te3S", "space_group": "Pmn2_1", "property": "point defect", "of": {"defect": "F on S's site"}, "method": {"name": "HSE06 supercell at one k-point, with the atoms held where r²SCAN+rVV10 left them after a search in PBEsol, and corrected for its size", "program": "VASP 6.6.1, with our DFT code for the band gap and the permittivities, and pydefect 0.10.1 for the correction", "known_error": "Twenty donors' levels were 0.13 eV from measured ones on average, but the eight deeper than 0.1 eV were 0.3 off and the worst 1.2."}, "notes": ["Charges from +1 to −1 were calculated, in a supercell of 48 atoms whose images lie 10.5 Å apart. There, at one mean-value k-point, away from Γ, VASP relaxed twelve defect structures with PBEsol, and then, with r²SCAN+rVV10, the best at each charge that the defect held. A relaxation stops, often at its first step in the second functional, once it is predicted to gain under 4 meV more in the first or 8 meV in the second, and that gain is counted. One that runs out of steps may have up to 50 meV left. The size correction (after Kumagai and Oba) uses a static permittivity of 7.1 to 7.6 by axis.", "Only the nearest neighbours are listed, so longer bonds may be left out.", "The remaining notes are on the crystal's structure and ground state.", "The gap in r²SCAN+rVV10 is typically 20 to 30% too narrow, by our tests.", "With spin–orbit coupling a gap in r²SCAN+rVV10 is usually too narrow, so it needn't be nearer the real one than the gap without."], "caution": "Some of these results are doubtful; see the notes after them.", "values": {"host_band_gap_eV": 3.34, "stable_charges": [1, 0, -1], "transition_levels": [{"charges": "+1/0", "above_valence_band_eV": 2.35, "below_conduction_band_eV": 0.99}, {"charges": "0/-1", "above_valence_band_eV": 2.41, "below_conduction_band_eV": 0.93}]}, "structure": {"cell": {"a": 8.837, "b": 7.648, "c": 7.172}, "sites": [["Mg", "2a", 0, 0.1335, 0], ["Mg", "2a", 0, 0.8259, 0.4546], ["Mg", "4b", 0.2308, 0.6783, 0.0009], ["Te", "2a", 0, 0.1581, 0.6114], ["Te", "4b", 0.2481, 0.3301, 0.1127], ["S", "2a", 0, 0.8285, 0.1112]], "relaxed_in": "r²SCAN+rVV10", "starting_structure": "a calculated one from the Alexandria database"}, "ground_state": {"method": "r²SCAN+rVV10", "program": "our DFT code", "energy_above_hull_meV_per_atom": 28, "magnetic_order": "none"}, "notes_on_the_results": {"notes": ["VASP then ran HSE06 on three of the defect's structures and on the perfect cell, with the atoms held. Those are the states that were stable in r²SCAN or might become so, and the hybrid hasn't tested any other charge. The valence-band top is the perfect cell's highest level, moved by r²SCAN's step from its k-point to the true top, and the gap of 3.3 eV is HSE06's by our DFT code. These values leave out spin–orbit coupling, which narrows the ground state's gap by 0.18 eV.", "As the Fermi level rises through the gap, the defect's charge goes from +1 to 0, then −1. (+1/0) lies 2.35 eV above the valence-band top and 0.99 eV below the conduction-band bottom. (0/−1) lies 2.41 eV above the valence-band top and 0.93 eV below the conduction-band bottom.", "Counting from the valence-band top, the study from r²SCAN+rVV10's energies, in the same gap, has (+1/0) at 2.23 eV; (0/−1) at 2.45 eV.", "At a charge of +1, it has 3 Mg at 2.09 to 2.13 Å, where S had 4 Mg at 2.47 Å (of which 1 Mg is now 4.82 Å away), and lies 0.6 Å off the site, and one Mg atom has moved 1.7 Å away from the defect's site. At a charge of 0, with one unpaired electron and 34% of the atoms' spin on one Mg and one F, it has 3 Mg at 2.01 to 2.12 Å, where S had 4 Mg at 2.47 Å (of which 1 Mg is now 3.44 Å away), and lies 0.9 Å off the site. At a charge of −1, it has 3 Mg at 1.95 to 2.11 Å, where S had 4 Mg at 2.47 Å (of which 1 Mg is now 3.47 Å away), and lies 1.3 Å off the site.", "The charge 0 is stable by only 0.03 eV, which is within this method's error, so it may not be stable at all. HSE06 often makes so wide a gap too narrow, by a few tenths of an eV or, in the widest, by over 2 eV, so levels may lie further from one edge or both than is given, and one just inside the true gap may be missed.", "The remaining notes are on the crystal's structure and ground state.", "Learned potentials relaxed some other structures of this formula and put them higher, and DFT didn't calculate them, so one may still be lower."]}, "run_times": {"this_property": ["Our DFT code, r²SCAN single point, 2 runs (16 atoms): 15 s (24 k-points) and 38 s (96 k-points) on 4 vCPUs (AMD EPYC).", "Our DFT code, r²SCAN single point with band energies (16 atoms, 24 k-points, bands at 57 k-points): 16 s on 16 vCPUs (AMD EPYC).", "Our DFT code, r²SCAN single point with band energies, 2 runs (16 atoms): 25 s (24 k-points, bands at 11 k-points) and 28 s (54 k-points, bands at 4 k-points) on 4 vCPUs (AMD EPYC).", "Our DFT code, HSE06 single point with band energies (16 atoms, 3×3×3 k-mesh, bands at 3 k-points): 2.4 min on 16 vCPUs (AMD EPYC).", "Our DFT code, r²SCAN DFPT Γ-point phonons, permittivity and Born charges with their ground state (16 atoms, 24 k-points, further k-points of its own for the field's response): 1.7 min on 16 vCPUs (AMD EPYC).", "pydefect, finite-size charge corrections, 12 runs: 2 to 3 s each on 4 vCPUs (AMD EPYC), summing to 29 s.", "Its runs, timed or not, include those on the perfect crystal, and the semilocal search for the defect's structures."]}}